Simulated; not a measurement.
{"formula": "BaCeO3", "space_group": "R-3c", "property": "Seebeck coefficient against doping and temperature", "of": {"carriers": "holes"}, "method": {"name": "Boltzmann equation at a constant relaxation time, on HSE06's bands with spin–orbit coupling, as our own script fitted them to its levels and r²SCAN's", "program": "The DFT code and BoltzTraP2 26.3.1", "known_error": "In our only tests with gaps over 1 eV in r²SCAN, on three oxides and TiCoSb, whose gaps reach 2.2 eV, it fell short of all 14 measured coefficients, typically by a third."}, "notes": ["BoltzTraP2 interpolated the bands from 65 k-points that symmetry leaves distinct, and misses further points near the edges by about 1 meV.", "Each mass is that of one parabolic band with as many holes and the same conductivity or Seebeck coefficient.", "The values without an axis are for grains of all orientations side by side.", "While one sign of carrier conducts, the coefficient depends on how the relaxation time changes with energy, and not on its length. The second set of values has scattering in proportion to the density of states, which in doped crystals missed measurements by more, nearly always falling short, and sometimes had the wrong sign.", "Doping only moves the Fermi level in the static crystal's bands, which is crude at 10²¹ per cm³. Phonon drag and polarons are left out, and whether the crystal can be so doped or so heated isn't calculated.", "The remaining notes are on the crystal's structure and ground state.", "The gap in r²SCAN is typically 20 to 30% too narrow, by our tests."], "caution": "Some of these results are doubtful; see the notes after them.", "values": {"net_doping_per_cm3": [1e+18, 1e+19, 1e+20, 1e+21], "seebeck_coefficient_microvolt_per_K": {"300 K": [530, 336, 171, 92], "600 K": [692, 495, 308, 164], "900 K": [785, 587, 392, 217]}, "seebeck_coefficient_with_scattering_by_density_of_states_microvolt_per_K": {"300 K": [443, 249, 83, 12], "600 K": [564, 366, 179, 46], "900 K": [649, 451, 257, 95]}, "seebeck_coefficient_by_axis_microvolt_per_K": {"a": {"300 K": [531, 337, 171, 91], "600 K": [692, 495, 308, 164], "900 K": [785, 587, 393, 218]}, "c": {"300 K": [529, 335, 171, 93], "600 K": [692, 495, 308, 163], "900 K": [784, 586, 391, 216]}}, "conductivity_over_relaxation_time_1e18_per_ohm_m_s": {"300 K": [0.02, 0.2, 1.8, 14], "600 K": [0.015, 0.15, 1.5, 12], "900 K": [0.012, 0.12, 1.2, 10]}, "conductivity_over_relaxation_time_by_axis_1e18_per_ohm_m_s": {"a": {"300 K": [0.02, 0.19, 1.8, 13], "600 K": [0.015, 0.15, 1.4, 12], "900 K": [0.011, 0.11, 1.1, 10]}, "c": {"300 K": [0.021, 0.21, 1.9, 15], "600 K": [0.016, 0.16, 1.5, 13], "900 K": [0.012, 0.12, 1.2, 11]}}, "fermi_level_below_the_valence_band_top_eV": {"300 K": [-0.09, -0.03, 0.05, 0.17], "600 K": [-0.26, -0.14, -0.02, 0.14], "900 K": [-0.47, -0.3, -0.12, 0.08]}, "conductivity_mass_in_electron_masses": {"300 K": [1.4, 1.4, 1.6, 2.0], "600 K": [1.9, 1.9, 1.9, 2.3], "900 K": [2.4, 2.4, 2.4, 2.7]}, "seebeck_mass_in_electron_masses": {"300 K": [1.3, 1.4, 1.6, 3.3], "600 K": [2.3, 2.3, 2.5, 3.5], "900 K": [3.2, 3.2, 3.3, 3.7]}, "highest_power_factor_over_relaxation_time_1e10_W_per_m_K2_s": {"300 K": 12, "600 K": 33, "900 K": 49}, "doping_at_that_power_factor_per_cm3": {"300 K": 1e+21, "600 K": 1e+21, "900 K": 1e+21}, "seebeck_coefficient_at_that_power_factor_microvolt_per_K": {"300 K": 92, "600 K": 164, "900 K": 217}, "with_a_coefficient_of_at_least_100_microvolt_per_K": {"highest_power_factor_over_relaxation_time_1e10_W_per_m_K2_s": {"300 K": 11}, "doping_at_that_power_factor_per_cm3": {"300 K": 7e+20}, "seebeck_coefficient_at_that_power_factor_microvolt_per_K": {"300 K": 100}}, "gap_of_these_bands_eV": 3.84}, "structure": {"cell": {"a": 6.273, "c": 15.116}, "sites": [["Ba", "6a", 0, 0, 0.25], ["Ce", "6b", 0, 0, 0], ["O", "18e", 0.4289, 0, 0.25]], "relaxed_in": "r²SCAN", "starting_structure": "a calculated one from the Materials Project"}, "ground_state": {"method": "r²SCAN", "program": "dft", "energy_above_hull_meV_per_atom": 0, "magnetic_order": "none"}, "notes_on_the_results": {"notes": ["The bands are r²SCAN's, corrected by a fit to HSE06's own levels at 71 k-points. Near the edges the fit misses a point that is left out of it by about 15 meV, on average.", "The bands have a gap of 3.84 eV, against a gap of 2.26 eV in r²SCAN with spin–orbit coupling. HSE06 places f bands only roughly, so these results would be unreliable if the narrow f bands of Ce lay near a band edge, which this calculation doesn't tell.", "Within 0.3 eV of their top, the valence bands have maxima at Γ (one valley) and at Γ (one valley, 0.12 eV lower). Near the conduction band's bottom the fit misses one of HSE06's own levels by 54 meV.", "The highest power factor is sought among the dopings of 10¹⁷ to 10²¹ per cm³ that give the coefficient the carriers' own sign, and leave the Fermi level within 0.5 eV of the gap. At 300, 600 and 900 K it is still rising at one of those limits. At 300 K its coefficient is under 100 μV/K in size, so the carriers' own conduction of heat would leave a poor thermoelectric."]}, "run_times": {"this_property": ["r²SCAN+SOC single point with band energies, 2 runs (10 atoms, 4×4×4 k-mesh): 19 s (bands at 32 k-points) and 34 s (bands at 83 k-points) on 16 vCPUs (Intel Xeon).", "r²SCAN+SOC single point with band energies, 2 runs (10 atoms, 4×4×4 k-mesh): 16 s (bands at 6 k-points) and 18 s (bands at 4 k-points) on 4 vCPUs (Intel Xeon).", "Gaussian-process model of a hybrid's correction to the bands, 4 runs: 2 to 5 s each on 4 vCPUs (AMD EPYC), summing to 11 s.", "HSE06+SOC single point with band energies, 3 runs (10 atoms, 3×3×3 k-mesh, light settings): from 13 min (bands at 20 k-points) to 17 min (bands at 25 k-points) on 16 vCPUs (Intel Xeon), summing to 45 min.", "BoltzTraP2, band interpolation and Boltzmann transport (10 atoms, 23 bands, 65 irreducible k-points): 8 s on 4 vCPUs (AMD EPYC).", "BoltzTraP2, band interpolation and search for valleys (10 atoms, 23 bands, 65 irreducible k-points): 3 s on 4 vCPUs (AMD EPYC).", "Together these used 12 vCPU-hours."]}}